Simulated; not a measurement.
{"formula": "Ca2Ir2Al3", "space_group": "C2/m", "property": "relaxed structure and formation energy", "method": {"name": "r²SCAN", "program": "our DFT code", "known_error": "On alloys and other crystals with few anions or none in our tests, it missed measured formation enthalpies by 0.05 eV per atom and volumes by 1.5% on average. Its competing phases and elements may have used any of our builds. Put on one zero, their energies agreed within 0.13 meV per atom in nine of ten, but about one magnetic run in fifty ended in another state."}, "notes": ["A learned potential took the relaxation's first steps, and DFT finished it. No distortion of lower symmetry was looked for, except any that an order of spins or orbitals brings, so the crystal may be unstable against one.", "The values with spin–orbit coupling rest on a further run, with no atom moved. All the others leave it out. In our tests on six compounds, our DFT code and VASP differed by 0.01 eV per atom on average in the coupling's effect on the formation energy.", "The hull is built from a list of measured and predicted phases of these elements, in the same method. Most of those were relaxed by a learned potential and then loosely by DFT, which in a few left the potential's cell as it was.", "In our tests the cohesive energies of 22 transition metals missed by 0.4 eV per atom on average, and a compound carries its elements' errors in proportion.", "The states at the Fermi level are averaged over about 0.1 eV.", "A label such as Al1 counts that element's sites, in the structure's order.", "The formation energy is relative to fcc Ca, fcc Ir and fcc Al.", "Our list of phases has no other structure of this formula, so none was compared."], "values": {"formation_energy_eV_per_atom": -0.769, "energy_above_hull_meV_per_atom": 4, "cohesive_energy_eV_per_atom": 4.94, "band_gap_eV": 0.0, "states_at_fermi_level_per_eV_per_atom": 0.46, "unenhanced_sommerfeld_coefficient_mJ_per_K2_per_mol_of_atoms": 1.08, "density_g_per_cm3": 6.5, "volume_Å3_per_atom": 19.91, "magnetic_order": "none", "formation_energy_with_spin_orbit_eV_per_atom": -0.758, "band_gap_with_spin_orbit_eV": 0.0, "states_at_fermi_level_with_spin_orbit_per_eV_per_atom": 0.44, "dimensions_of_bonding": 3, "is_polar": false, "nearest_neighbours_Å": {"Ir–Al": 2.51, "Ca–Ir": 2.97}, "neighbours": {"Ca": "4 Ir (1 at 2.97, 2 at 3.15 and 1 at 3.24 Å), 8 Al at 3.19 to 3.48 Å and 3 Ca (2 at 3.62 and 1 at 3.73 Å)", "Ir": "5 Al (2 at 2.51, 2 at 2.54 and 1 at 2.55 Å), 4 Ca (1 at 2.97, 2 at 3.15 and 1 at 3.24 Å) and 1 Ir at 3.00 Å", "Al1": "4 Ir at 2.51 Å, 2 Al at 2.81 Å and 6 Ca (4 at 3.39 and 2 at 3.40 Å) [distorted icosahedron]", "Al2": "3 Ir (2 at 2.54 and 1 at 2.55 Å), 3 Al (2 at 2.72 and 1 at 2.81 Å) and 5 Ca (1 at 3.19, 2 at 3.21 and 2 at 3.48 Å)"}, "lowest_mixture_of_other_formulas": [{"formula": "CaIrAl2", "space_group": "Pnma", "share_of_atoms": 0.571, "formation_energy_eV_per_atom": -0.79, "structure_is_by_analogy": true}, {"formula": "CaIrAl", "space_group": "P4/nmm", "share_of_atoms": 0.429, "formation_energy_eV_per_atom": -0.751, "structure_is_from": "our own calculations"}], "energy_above_that_mixture_meV_per_atom": 4}, "structure": {"cell": {"a": 10.759, "b": 4.034, "c": 7.251, "beta": 117.67}, "sites": [["Ca", "4i", 0.3567, 0, 0.2265], ["Ir", "4i", 0.3729, 0, 0.7907], ["Al", "2a", 0, 0, 0], ["Al", "4i", 0.154, 0, 0.4369]], "relaxed_in": "r²SCAN", "before_relaxation": {"source": "a calculated one from the Alexandria database", "space_group": "C2/m", "cell": {"a": 10.778, "b": 4.032, "c": 7.306, "beta": 117.32}, "sites": [["Ca", "4i", 0.357, 0, 0.2265], ["Ir", "4i", 0.3714, 0, 0.7903], ["Al", "2a", 0, 0, 0], ["Al", "4i", 0.1513, 0, 0.439]]}}, "notes_on_the_results": {"notes": ["The relaxed crystal is itself among the listed phases, one from Alexandria.", "No lower state came from starting with parallel or opposed spins."]}, "run_times": {"relaxation_and_ground_state": ["The learned potential PET-MAD, first guess at the structure, which DFT may not use (7 atoms): 11 s on 4 vCPUs (AMD EPYC).", "Our DFT code, r²SCAN single point, 7 runs (7 atoms): from 10 s (240 k-points, light settings) to 22 s (240 k-points, spin-polarised, light settings) on 4 vCPUs (AMD EPYC), summing to 99 s.", "Our DFT code, r²SCAN single point, 5 runs: from 7 s (14 atoms, 144 k-points, spin-polarised, light settings) to 13 s (14 atoms, 120 k-points, spin-polarised, light settings) on 16 vCPUs (AMD EPYC), summing to 46 s.", "Our DFT code, r²SCAN relaxation (7 atoms, 288 k-points, 5 steps): 9 s on 16 vCPUs (AMD EPYC).", "Our DFT code, r²SCAN single point with band energies (7 atoms, 300 k-points, bands at 418 k-points): 9 s on 16 vCPUs (AMD EPYC).", "Our DFT code, r²SCAN single point with density of states (7 atoms, 144 k-points, 1,152-point k-mesh for the density of states): 7 s on 16 vCPUs (AMD EPYC).", "Our DFT code, r²SCAN+SOC single point with density of states (7 atoms, 144 k-points, 1,152-point k-mesh for the density of states): 22 s on 16 vCPUs (AMD EPYC).", "Together these used 32 vCPU-minutes."]}}